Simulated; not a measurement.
{"formula": "Y8NSe3S4", "space_group": "R-3m", "property": "optical response and colour of a metal", "method": {"name": "r²SCAN", "program": "dft", "known_error": "In our tests on 21 metals, its reflectance near 633 nm missed the measured one by 4 percentage points in the median, but by 19 to 28 in copper, TiN and AuAl₂, and in an earlier test by 38 in VN."}, "notes": ["The spectrum is that of independent particles, without local fields or spin–orbit coupling. The free electrons' damping isn't calculated, but taken as 0.1 eV. The transitions between bands are smeared by 0.1 eV, and their lifetimes, which would smooth peaks and dips, are left out.", "A reflectance is a flat surface's at normal incidence, and the colour is that of its mirror reflection in daylight. They and ε are means over polarisations. The film is free-standing and has that mean ε, and the sunlight is AM1.5G. The sphere is far smaller than the wavelength, and a value for a range is a mean over photon energy. The dip is the lowest clear local minimum from 390 to 750 nm, and its place is only rough.", "The lowest plasmon is taken as the first energy at which ε₁ rises through zero with an ε₂ under 2, or under 5 if that zero is sharp. The strongest peak of energy loss can lie far higher. Over 8 eV ε₁ often grazes zero, so the plasmon can be many eV wide, and another zero could have counted. Its energy hasn't been tested against measurement."], "values": {"unscreened_plasma_energy_of_free_electrons_eV": 3.12, "least_unscreened_plasma_energy_over_polarisations_eV": 3.04, "polarisation_of_plasmon_and_onset": "none, as they are those of the mean ε", "lowest_plasmon_eV": 17.34, "interband_onset_eV": null, "reflectance_percent": {"450 nm": 23, "550 nm": 46, "633 nm": 54, "650 nm": 56}, "permittivity_at_633_nm": {"ε1": -4.3, "ε2": 6.0}, "dip_in_reflectance": {"wavelength_nm": 400, "reflectance_percent": 10}, "interband_ε2": {"0.5 eV": 66, "0.75 eV": 38, "1 eV": 27, "1.25 eV": 18, "1.5 eV": 10, "2 eV": 5.7, "3 eV": 2.0, "5 eV": 5.3}, "plasmonic_quality_−ε1/ε2_at_633_nm": 0.72, "colour_CIELAB": {"L*": 74, "a*": -1, "b*": 30, "C*": 30}, "sunlight_absorbed_by_an_opaque_piece_percent": 44, "daylight_through_a_10_nm_film_percent": 62, "width_of_hyperbolic_range_eV": 0.0, "absorption_of_a_small_sphere_in_water_um2_per_um3": {"400 to 700 nm": 41, "700 to 1350 nm": 8.6}, "mean_interband_ε2_from_800_to_2500_nm": 29}, "structure": {"cell": {"a": 7.895, "c": 19.089}, "sites": [["Y", "6c", 0, 0, 0.2428], ["Y", "18h", 0.1475, 0.8525, 0.0792], ["N", "3a", 0, 0, 0], ["Se", "9e", 0.5, 0, 0], ["S", "3b", 0, 0, 0.5], ["S", "9d", 0.5, 0, 0.5]], "relaxed_in": "r²SCAN", "starting_structure": "a calculated one from the Alexandria database"}, "ground_state": {"method": "r²SCAN", "program": "dft", "energy_above_hull_meV_per_atom": 58, "magnetic_order": "none"}, "notes_on_the_results": {"notes": ["The free electrons' plasma energy is 3.12 eV (3.0 across c and 3.3 along c). The mean ε₁ first rises through zero at 2.76 eV, but with an ε₂ of 2.6 that is too damped to count as a plasmon. With such a loss a zero counts only if its width is under a fifth of its energy, and this one's width is 1.06 eV. The lowest zero that is sharp, or has little loss, is the plasmon at 17.34 eV. By axis, the lowest plasmons are: none under 8 eV (a zero at 2.73 eV is too damped) across c and 2.82 eV along c.", "Up to 8 eV, the mean ε₂ of the transitions between bands has a local peak of 7.9 at 7.0 eV. It is already over 1 at 0.3 eV, the lowest energy that is looked at, so no onset is given. A clear window, in which it stays under 1 just above the plasmon, is looked for only where the plasmon lies under 5 eV.", "Between 0.5 and 5 eV, a small sphere of it in water absorbs with its most prominent peak at 2.40 eV, where its cross-section for each volume is 57 μm² per μm³ and ε is −2.4 + 3.3i for the polarisation that absorbs most. The sphere's plasmon needs ε₁ near −3.5 and a small ε₂.", "From 2.73 eV to 2.81 eV, ε₁ is negative for one polarisation and positive for another, and that is the widest of several such stretches. But to count as hyperbolic it has to be larger in size than ε₂ in both, and no such range is 0.05 eV wide. Within that stretch it comes nearest at 2.78 eV, where ε is 0.24 + 2.7i across c and −0.21 + 2.1i along c."]}, "run_times": {"this_property": ["r²SCAN single point with independent-particle optics (16 atoms, 6×6×6 k-mesh, 222 bands, k·p interpolation between the k-points): 4.2 min on 4 vCPUs (Intel Xeon)."]}}